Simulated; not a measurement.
{"step": "NH3* → NH2* + H*", "covered_by": "O*, 10 in the cell, or 9.7 a nm²", "face": "Ir(111)", "about": "Part of a network of reactions for the thermal atomic layer deposition of Ir on itself. The slab was cut from the crystal at rev-vdW-DF2's lattice (a = 3.859 Å), and is 11.1 Å thick, with its lowest 67% of atoms held. In rev-vdW-DF2's tests of this slab with Cl, CO and an adatom, a finer k-mesh than the energies' moved an energy of adsorption by up to 0.02 eV (1.0%), a wider cell (where the site was the same) by 0.05 eV (2.3%), and more held layers by 0.06 eV (2.9%), where the percentages are of those energies' mean size.", "method": "Plane-wave PAW DFT in our DFT code. rev-vdW-DF2 made the structures and vibrations, from starts that learned potentials proposed, and r²SCAN+rVV10, optB88-vdW and RPBE are single points on those structures. optB88-vdW is close kin to rev-vdW-DF2, so their agreement shows little. RPBE has no dispersion, so it binds large fragments too weakly, to the slab and to each other. A star marks what is adsorbed. Energies are electronic, with no zero-point energy unless they say so. PET-MAD ran with D3 dispersion. The slab is Ir96, with its lowest 64 atoms held, in a cell of 1.03 nm² by 27.5 Å, with a dipole correction. Its k-mesh is 2×2 shifted for structures and 3×3 shifted for energies, which are extrapolated from a Gaussian smearing of 0.2 eV. Each energy had a search for lower electronic states. rev-vdW-DF2's also tested for a magnet, and the other methods have spin only where it found one. In a bond or a structure the slab's atoms are marked (s) and the layer's (l), and z is from the slab's highest atom under the layer alone. Atoms count as bonded within 1.22 times the sum of their covalent radii plus 0.1 Å, and hollows of different stacking aren't told apart. Wavenumbers are with the slab held still, so by the reduced mass the stretch of a bond to one of its atoms is too low, by up to about half where that atom is much the lighter. The layer is held still too, so the stretch of a heavy atom's bond to one of its light atoms can be several times too low. The layer's copies are spectators, and whatever the equation names is added to them. Every structure has that same count, which stay whole on the slab but are arranged anew, and its energy is taken against the layer alone, as its own search arranged it, which needn't be the lowest way. What is added can squeeze the spectators into the rest of a small cell, which can cost more than on a wide face at this coverage. Only a metal atom that is added, bare or in a complex, may bond to spectators, and not if one of its ligands is their like. Any other bond to one counts as another species, and so as another step. Whether such a layer would form, or last at a process's temperature, isn't tested here. Each reactant and product is at its lowest found, in a cell of its own with the whole layer.", "the_layer_alone_in_rev-vdW-DF2": {"copies_by_their_bonds": {"O to 3 Ir": 10}}, "search": "The learned potential PET-MAD began 18 scans and 40 guesses with the bonds half made, tried tops in 64 further arrangements of the spectators, and refined the lowest. DFT tried 2 of its lowest paths, and a lower one may exist. Moves between sites, of the spectators too, are taken to be faster than the step.", "known_errors": ["Against 15 barriers of small molecules on Ru, Rh, Ir and NiAl, derived from measurements (three are those of functionals that match molecular beams, one of them RPBE), the mean absolute error was 0.41 eV (46% of the mean size) in rev-vdW-DF2, 0.50 (55%) in r²SCAN+rVV10, 0.35 (39%) in optB88-vdW and 0.16 (18%) in RPBE. On average rev-vdW-DF2 put the 7 from the gas 0.56 eV (77%) too low, the 5 splittings on the surface 0.29 eV (31%) too low and the 3 recombinations 0.28 eV (22%) too high. In rev-vdW-DF2, 29 differences between them of over 0.2 eV (0.87 on average) were 58% off, and 86% had the right sign. So rev-vdW-DF2 missed our pass mark (0.2 eV and 25%, with differences under 50% off and 85% right in sign). RPBE met it. Trends between faces are barely tested. No measured case had a halogen, a precursor or a large ligand, or was on Mo or a silicide.", "That check is of clean faces. Among spectators only two values were checked, water's binding among O on Ru and CO's barrier to burning among O on Rh (with 0.44 of a layer, against the measured 0.5), and the mean absolute error was 0.18 eV (20% of the mean size) in rev-vdW-DF2, 0.33 (37%) in r²SCAN+rVV10, 0.18 (21%) in optB88-vdW and 0.27 (30%) in RPBE. These are too few for a pass.", "A lower arrangement may exist. A fragment that is no step's reactant has seldom had such a start.", "Of 161 random states and tops on covered faces, a search twice as long from another seed found one lower by over 0.1 eV for 29 (18%), by 1.12 eV at most, and only a higher one for 25. It found one for 1 of the 2 that had none.", "In 14 random cases with no spin in the narrower cells, VASP's r²SCAN+rVV10 gave the saddles' heights over their two ends within 0.008 eV of this program's on average (1.0% of their mean size), and 0.04 eV at worst."], "outcome": "The top is a saddle that was converged on DFT's forces, with a negative curvature along its mode. DFT relaxations from its two sides gave the structures before and after it. Those could stop at 0.05 eV/Å, so either may be a shelf and no true minimum.", "top_above_the_reactants_eV": {"covered": {"rev-vdW-DF2": 1.88, "r²SCAN+rVV10": 1.96, "optB88-vdW": 1.93, "RPBE": 1.97, "range": "0.09 eV, 5% of their mean size (0.08 eV without RPBE)"}, "clean": {"rev-vdW-DF2": 1.32, "r²SCAN+rVV10": 1.41, "optB88-vdW": 1.33, "RPBE": 1.38}}, "top_above_the_free_molecule_eV": {"covered": {"rev-vdW-DF2": 0.69, "r²SCAN+rVV10": 0.54, "optB88-vdW": 0.75, "RPBE": 1.43, "range": "0.89 eV, 104% of their mean size (0.21 eV without RPBE)", "signs": "agree"}, "clean": {"rev-vdW-DF2": 0.01, "r²SCAN+rVV10": -0.07, "optB88-vdW": 0.05, "RPBE": 0.64}}, "top_above_the_products_eV": {"covered": {"rev-vdW-DF2": 0.4, "r²SCAN+rVV10": 0.51, "optB88-vdW": 0.36, "RPBE": 0.3, "range": "0.21 eV, 54% of their mean size (0.15 eV without RPBE)"}, "clean": {"rev-vdW-DF2": 1.02, "r²SCAN+rVV10": 1.16, "optB88-vdW": 1.0, "RPBE": 0.94}}, "reaction_energy_eV": {"covered": {"rev-vdW-DF2": 1.48, "r²SCAN+rVV10": 1.45, "optB88-vdW": 1.57, "RPBE": 1.67, "range": "0.22 eV, 14% of their mean size (0.12 eV without RPBE)", "signs": "agree"}, "clean": {"rev-vdW-DF2": 0.3, "r²SCAN+rVV10": 0.25, "optB88-vdW": 0.33, "RPBE": 0.44}}, "rise_of_the_top_from_the_clean_face_eV": {"rev-vdW-DF2": 0.67, "r²SCAN+rVV10": 0.61, "optB88-vdW": 0.7, "RPBE": 0.79, "range": "0.18 eV, 26% of their mean size (0.09 eV without RPBE)", "signs": "agree"}, "rates": {"about": "By transition-state theory, at kT/h over the highest in free energy of the top and the two sides, with no tunnelling, diffusion or count of equivalent paths. Where two fragments meet, a constant is per site, and is to be multiplied by both coverages. The adsorbate's atoms vibrate harmonically on a rigid slab, with imaginary modes and those under 50 cm⁻¹ raised to that, which understates the entropy of what is loosely bound. They leave out the layer's own vibrations and the entropy of its arrangements.", "°C": [200, 300, 400], "forward": {"rev-vdW-DF2_zero_point_change_to_the_top_eV": -0.21, "rev-vdW-DF2_prefactor_over_the_top_at_300_°C_per_s": "4.4e+12", "log10_rate_constant_per_s": {"rev-vdW-DF2": [-5.1, -2.0, 0.3], "r²SCAN+rVV10": [-6.0, -2.7, -0.4], "optB88-vdW": [-5.7, -2.4, -0.1], "RPBE": [-6.1, -2.8, -0.4], "range": [1.0, 0.8, 0.7], "range_without_RPBE": [0.9, 0.7, 0.7]}}, "backward": {"rev-vdW-DF2_zero_point_change_to_the_top_eV": -0.09, "rev-vdW-DF2_prefactor_over_the_top_at_300_°C_per_s": "1.5e+13", "log10_rate_constant_per_s": {"rev-vdW-DF2": [9.8, 10.4, 10.9], "r²SCAN+rVV10": [8.6, 9.4, 10.1], "optB88-vdW": [10.2, 10.8, 11.2], "RPBE": [10.9, 11.3, 11.7], "range": [2.3, 1.9, 1.6], "range_without_RPBE": [1.6, 1.4, 1.1]}}, "from_the_gas": {"about": "Of an ideal gas that is trapped at every collision, and then either leaves or takes this step, on 15 sites a nm². It assumes a free way to where the path begins, which may be a ready hole in the layer, so the real chance may be orders of magnitude lower.", "collisions_per_site_and_s_at_10_Pa": [20000.0, 18000.0, 16000.0], "log10_chance_per_collision_if_the_way_in_is_free": {"rev-vdW-DF2": [-10.0, -8.8, -7.9], "r²SCAN+rVV10": [-8.5, -7.5, -6.8], "optB88-vdW": [-10.7, -9.4, -8.4], "RPBE": [-17.9, -15.3, -13.5], "range": [9.4, 7.8, 6.7], "range_without_RPBE": [2.2, 1.9, 1.6]}}}, "in_rev-vdW-DF2": {"apart": {"NH3*": "N to 1 Ir", "H*": "H to 1 Ir", "NH2*": "N to 2 Ir"}, "along_the_path": {"before": {"eV_against_the_top_on_the_structures_mesh": -1.64, "parting_N1–H4_Å": 1.03, "bonded": "N to 1 Ir"}, "top": {"eV_against_the_top_on_the_structures_mesh": 0.0, "parting_N1–H4_Å": 1.82, "bonded": "N to 1 Ir; H to 1 Ir"}, "after": {"eV_against_the_top_on_the_structures_mesh": -0.04, "parting_N1–H4_Å": 2.39, "bonded": "N to 1 Ir; H to 1 Ir"}}, "at_the_top": {"bonds_to_the_slab_Å": {"N1–Ir(s)": [2.02], "H4–Ir(s)": [1.64]}, "own_bonds_Å": {"N1–H2": 1.02, "N1–H3": 1.02}, "bader_charge_e": -0.06, "bader_charges_e": {"N1": -0.96, "H2": 0.39, "H3": 0.39, "H4": 0.12}, "work_function_eV": {"the_layer_alone": 6.36, "with_it": 5.96}, "wavenumbers_cm-1": "282i 176 277 437 524 601 752 838 1474 1589 3346 3464", "to_the_nearest_spectators_Å": ["H4–O(l) 2.40", "H3–O(l) 2.47", "H2–O(l) 2.67"], "structure_Å": "N1 0.00 0.00 1.95; H2 0.89 0.10 2.44; H3 -0.74 0.54 2.41; H4 -0.66 -1.63 1.48; Ir(s) 0.05 0.09 -0.06; Ir(s) -1.21 -2.19 0.04; O(l) -2.61 -3.01 1.24; O(l) -2.59 1.69 1.25; O(l) 2.69 1.64 1.21"}}, "run_times": ["a search for a fragment's layers with the learned potential PET-MAD (114 atoms): 1,346 s on 16 vCPUs (AMD EPYC).", "anneals by molecular dynamics, and relaxations with a learned potential, and not DFT (106 atoms): 139 s on one shared H100.", "relaxations with a learned potential, and not DFT (106 atoms): 1 s on one shared H100.", "rev-vdW-DF2 relaxation of a slab in our DFT code, 5 runs (106 atoms): 68 to 123 s each on 16 vCPUs (AMD EPYC, Intel Xeon).", "rev-vdW-DF2 single point on a slab in our DFT code, with a search for lower electronic states, 3 runs (106 to 110 atoms): 48 to 504 s each on 16 vCPUs (AMD EPYC).", "a search for a fragment's poses with the learned potential PET-MAD (100 atoms): 77 s on 16 vCPUs (AMD EPYC).", "a search for a step's saddles with the learned potential PET-MAD, 2 runs (100 to 110 atoms): 969 to 1,814 s each on 16 vCPUs (AMD EPYC, Intel Xeon).", "a search for a fragment's poses among spectators with the learned potential PET-MAD (110 atoms): 459 s on 16 vCPUs (Intel Xeon).", "rev-vdW-DF2 search for a saddle and its ends in our DFT code, with the learned potential PET-MAD choosing the steps (110 atoms): 1,311 s on 16 vCPUs (Intel Xeon).", "r²SCAN+rVV10 single point on a slab in our DFT code, with a search for lower electronic states, 2 runs (106 to 110 atoms): 225 to 236 s each on 16 vCPUs (AMD EPYC).", "optB88-vdW single point on a slab in our DFT code, with a search for lower electronic states, 2 runs (106 to 110 atoms): 71 to 73 s each on 16 vCPUs (AMD EPYC).", "RPBE single point on a slab in our DFT code, with a search for lower electronic states, 2 runs (106 to 110 atoms): 48 to 63 s each on 16 vCPUs (AMD EPYC).", "rev-vdW-DF2 force constants of an adsorbate by finite differences in our DFT code (110 atoms): 475 s on 16 vCPUs (AMD EPYC)."]}